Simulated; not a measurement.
{"property": "capture of carriers at a defect's level", "host": "monoclinic HfO₂", "formula": "HfO2", "space_group": "P2_1/c", "defect": "Nb on a site of Hf next to Sn on a site of Hf", "symbol": "Nb_Hf–Sn_Hf", "level": "(-2/-3)", "series": ["Capture at the levels of Nb_Hf–Sn_Hf in monoclinic HfO₂", "Capture at the (-2/-3) level of Nb_Hf in monoclinic HfO₂, alone and with a neighbouring defect", "Capture at the (-2/-3) level of Sn_Hf in monoclinic HfO₂, alone and with a neighbouring defect"], "method": "Every value is calculated by DFT, and not measured, in our plane-wave PAW DFT code. Each is under its method's name: the screened hybrid HSE06; DD-r²SCAN, which is r²SCAN with a share of 1/ε∞ = 0.22 of unscreened exact exchange; the middle-range hybrid HISS; or plain r²SCAN, whose gap is too narrow. The cell has 144 sites, on r²SCAN's lattice, with one mean-value k-point and smooth cutoffs centred on 510 eV (HSE06 and HISS) and 540 eV (DD-r²SCAN and r²SCAN). Each charge's start came from a search of many sites, shapes and spins in r²SCAN and HSE06, on an earlier build. HSE06 relaxed those starts. To find two states that a downhill path joins, one charge's structure is then given the other charge and relaxed. Each method relaxed both states at those spins, and followed each along the line through the minima, with closed shells kept unpolarised. Lower electronic states were searched for at both minima's structures, and not at the other points. The points take a looser SCF tolerance than the default, which moved a test's energy by under 0.2 meV. Where the carrier leaves its orbital on the defect, the difference of the two curves is extended as a straight line. Levels have Kumagai and Oba's correction (Phys. Rev. B 89, 195205), and count from that method's own band edges. The ions beyond the cell are added, as a second vibration that a point charge displaces, to the relaxation energies, Huang–Rhys factors, light, barriers and cross-sections. Cross-sections follow Alkauskas, Yan and Van de Walle (Phys. Rev. B 90, 075202), on each method's anharmonic curves. All take HSE06's electron–phonon coupling with the bands within 26 meV of the edge, uncorrected for the cell's charge, and a point charge's Sommerfeld factor at HSE06's harmonic mean mass. That analysis is by our own code. There is no spin–orbit coupling, dispersion term, vibrational entropy or narrowing of the gap by vibrations.", "lab_check": {"result": "This kind missed most of the marks that were set before it was compared with measurements. Only its levels passed. The figures are HSE06's, mostly for Si, Ge and GaN, and no gate oxide or silicon nitride was checked.", "levels": "Passed in HSE06 and DD-r²SCAN, and missed in the other two. 55 of 57 were found, and missed by 0.13 eV on average (10% of the gap), and by up to 0.67. DD-r²SCAN's missed by 0.13, HISS's by 0.18 and r²SCAN's by 0.28. Differences within a host missed by 0.14 eV, which is 90% of their mean size, though those over 0.2 eV had the right sign in 93% of pairs. The only three in oxides (Ga₂O₃ and ZnO) were all about 0.4 eV too shallow (34 to 71% of their depth). HSE06's gaps of GaN and AlN are 8% too narrow, and the other hybrids' 5 to 16% too wide. Oxides' gaps may be further off.", "relaxation_energies": "Missed. 20 were too large by 0.17 eV on average (53% of the measured mean), as an offset and not a factor, and the other hybrids' were larger still. In GaN about 0.07 eV of that comes from how the measured ones are defined. Changes within a host were good to 28%, and those over 0.1 eV had the right sign in 96% of pairs. Ten phonon energies were 37% too low, largely as they leave out the ions beyond the cell.", "light": "Missed. All 16 energies were too low, by 0.45 eV on average (17%; DD-r²SCAN's missed by 12% and HISS's by 11%) and by up to 1.3 in ZnO, though changes over 0.2 eV within a host all had the right sign. Ten widths in GaN were within 11% on average, but their order was unreliable.", "cross_sections": "Missed badly. 30 of 44 got a value. The 16 that release under three times their relaxation energy were off by a median factor of 10, and by up to 10⁵. The other 14 were off by a median factor of about 6,000, and by up to 10¹⁰ or more, nearly all too low, as were all 7 at attractive centres.", "barriers": "Missed. The cross-sections' own had a value for only 11, which missed by 0.02 eV on average, or as much as their size. Of the 16 classical barriers on the curves, 8 were under 0.1 eV, and the rest were 0.12 to 2.3 eV. So a high barrier or a small cross-section here doesn't show that the real capture is slow."}, "known_error": "A random sample, of 69 levels of 25 defects, was repeated in HSE06 in a cell about twice as large, at one k-point. In gaps over 2 eV the levels moved by 0.3% of the gap on average, the relaxation energies by 1.5% of their mean and the barriers by 5% of theirs. In narrower gaps those were 1.3%, 7% and 27%, the last mostly in a few cases. Cross-sections typically moved under twofold, but at worst by over 10⁵ (in Ge). By the later, fuller set of those repeats, about one in nine distances between the minima, and one in seven Huang–Rhys factors, moved by 10% or more. Searching 26 crossings in all coordinates changed their barriers by about 20% of their mean, and lowered 5 by over 0.1 eV. In a small cell, VASP's HSE06 repeated 172 sums of the two relaxation energies to 0.3% of their mean in the wider gaps, and to 0.5% in the narrower. In one more it ended in another electronic state, and was 55% higher. A barrier that rests on an extended curve is rough. Searching 61 defects again, with three times the random moves, found a lower state at 7 of their 183 stable charges (4%).", "definitions": "Q is the mass-weighted distance along the straight line from the higher charge's minimum (x = 0) to the lower's (x = 1). A charge's relaxation energy is its energy at the other's structure above its own minimum. Its phonon energy is from the cell's curvature along Q about that minimum, and its Huang–Rhys factor counts the phonons in its relaxation. A barrier on the curves is the least classical energy at which the two states meet, with the carrier at its band's edge. Tunnelling or a crossing off the line can make a real activation energy far lower, and a repulsive centre's field adds to it. Marcus's is (released − λ)²/4λ, for the mean relaxation energy λ, where the two are within twofold. A capture is inverted if it releases more than the final charge's relaxation energy. Light's energies are vertical ones, between the level and that band's edge. They're given where they lie in the gap and both charges keep the carrier on the defect, and don't show that it glows. A width is at half height, for a Gaussian. It takes one vibration along the line for all those in the cell, and so is narrower than they would give wherever soft and stiff ones both take part. A cross-section is for direct capture by many phonons alone, into one final structure, and is the coefficient over √(3kT/m), with the density-of-states mass. It leaves out capture through excited or hydrogen-like states, other vibrations, Auger capture and light, so a real one can be far larger. The carrier is taken to be in its band, though many oxides trap holes by themselves. A host's atom between the sites, with an empty site beside it, has sometimes just swung aside by about 1 Å, with its bonds whole. A small v is a vacancy.", "notes_with_values_in_HSE06_unless_they_name_another_method": ["In this host HSE06 traps a hole with no defect, about 0.11 eV from its band's edge. So a defect binds one only by as much as its level is deeper than that.", "Some of these results are doubtful; see the notes after them."], "band_gap_eV": {"HSE06": 5.72, "DD-r²SCAN": 6.58, "HISS": 6.58, "r²SCAN": 4.59}, "level_above_valence_band_eV": {"HSE06": 4.98, "DD-r²SCAN": 5.32, "HISS": 5.5, "r²SCAN": 4.22}, "distance_between_the_minima_u½Å": {"HSE06": 1.57, "DD-r²SCAN": 1.56, "HISS": 1.51, "r²SCAN": 1.56}, "longest_move_of_an_atom_Å": {"HSE06": 0.12, "DD-r²SCAN": 0.13, "HISS": 0.13, "r²SCAN": 0.12}, "part_of_each_relaxation_energy_from_ions_beyond_the_cell_eV": 0.28, "states": [{"charge": -2, "net_spin_μB": 1, "structure_in_HSE06": "One Nb lies on a 7-fold site of Hf, with 7 O at 1.95 to 2.27 Å. One Sn lies on a 7-fold site of Hf, with 7 O at 2.14 to 2.59 Å. Those two atoms are 3.22 Å apart.", "relaxation_energy_eV": {"HSE06": 0.89, "DD-r²SCAN": 0.94, "HISS": 0.99, "r²SCAN": 0.77}, "phonon_energy_meV": {"HSE06": 46, "DD-r²SCAN": 49, "HISS": 52, "r²SCAN": 42}, "Huang_Rhys_factor": {"HSE06": 17.0, "DD-r²SCAN": 17.0, "HISS": 17.0, "r²SCAN": 15.0}}, {"charge": -3, "net_spin_μB": 2, "structure_in_HSE06": "One Nb lies on a 7-fold site of Hf, with 7 O at 2.05 to 2.28 Å. One Sn lies on a 7-fold site of Hf, with 7 O at 2.11 to 2.65 Å. Those two atoms are 3.23 Å apart.", "relaxation_energy_eV": {"HSE06": 0.87, "DD-r²SCAN": 0.93, "HISS": 0.98, "r²SCAN": 0.74}, "phonon_energy_meV": {"HSE06": 45, "DD-r²SCAN": 47, "HISS": 50, "r²SCAN": 41}, "Huang_Rhys_factor": {"HSE06": 17.0, "DD-r²SCAN": 17.0, "HISS": 17.0, "r²SCAN": 15.0}}], "electron_capture": {"reaction": "Nb_Hf–Sn_Hf(-2) + e⁻ → Nb_Hf–Sn_Hf(-3)", "centre": "repulsive", "energy_released_eV": {"HSE06": 0.74, "DD-r²SCAN": 1.26, "HISS": 1.07, "r²SCAN": 0.36}, "barrier_on_the_curves_eV": {"HSE06": 0.01, "DD-r²SCAN": 0.03, "HISS": 0.0, "r²SCAN": 0.05}, "Marcus's_barrier_eV": {"HSE06": 0.01, "DD-r²SCAN": 0.03, "HISS": 0.0, "r²SCAN": 0.05}, "emitted_light_eV": {"DD-r²SCAN": 0.32, "HISS": 0.09}, "absorbed_light_that_frees_the_carrier_eV": {"HSE06": 1.63, "DD-r²SCAN": 2.19, "HISS": 2.06, "r²SCAN": 1.14}, "doubts_on_the_cross_section": "The coupling along the line is very weak, as it is where symmetry forbids it, so other vibrations, or a band just past the edge, may carry the capture.", "direct_multiphonon_cross_section_at_300_K_cm²": {"HSE06": 8e-21, "DD-r²SCAN": 5.3e-21, "HISS": 8.5e-21, "r²SCAN": 1.7e-21}, "its_range_among_the_hybrids_in_decades": 0.2, "in_HSE06": {"coupling_eV_per_u½Å": 0.003, "coupling_taken_at": "Nb_Hf–Sn_Hf(-3)", "Sommerfeld_factor_at_300_K": 0.00016, "coefficient_at_300_K_cm³_per_s": 7.5e-14, "cross_section_cm²": {"150 K": 6.3e-22, "450 K": 2.4e-20}, "its_activation_energy_near_300_K_eV": 0.08}}, "hole_capture": {"reaction": "Nb_Hf–Sn_Hf(-3) + h⁺ → Nb_Hf–Sn_Hf(-2)", "centre": "attractive", "energy_released_eV": {"HSE06": 4.98, "DD-r²SCAN": 5.32, "HISS": 5.5, "r²SCAN": 4.22}, "barrier_rests_on_an_extended_curve_in": "HSE06, DD-r²SCAN, HISS and r²SCAN", "barrier_on_the_curves_eV": {"HSE06": "over 2.5", "DD-r²SCAN": "over 2.5", "HISS": "over 2.5", "r²SCAN": "over 2.5"}, "Marcus's_barrier_eV": {"HSE06": "over 2.5", "DD-r²SCAN": "over 2.5", "HISS": "over 2.5", "r²SCAN": "over 2.5"}, "emitted_light_eV": {"HSE06": 4.09, "DD-r²SCAN": 4.39, "HISS": 4.51, "r²SCAN": 3.45}, "its_width_at_0_K_eV": {"HSE06": 0.53, "DD-r²SCAN": 0.54, "HISS": 0.57, "r²SCAN": 0.48}, "absorbed_light_that_frees_the_carrier_eV": {"DD-r²SCAN": 6.26, "HISS": 6.49}, "doubts_on_the_cross_section": "In HSE06 the capture releases over three times its relaxation energy, where one vibration gives far too little, and other routes usually take over. An attractive centre often captures much faster through its hydrogen-like states.", "direct_multiphonon_cross_section_at_300_K_cm²": {"HSE06": "under 1e-24", "DD-r²SCAN": "under 1e-24", "HISS": "under 1e-24", "r²SCAN": "under 1e-24"}, "in_HSE06": {"coupling_eV_per_u½Å": 0.0059, "coupling_taken_at": "Nb_Hf–Sn_Hf(-2)", "Sommerfeld_factor_at_300_K": 45.0}}, "agreement_between_methods": {"the_level_lies": {"in the gap's upper half": "HSE06, DD-r²SCAN, HISS and r²SCAN"}, "the_lower_barrier_on_the_curves_is": {"the electron's": "HSE06, DD-r²SCAN, HISS and r²SCAN"}, "the_electron's_capture_is": {"not inverted": "HSE06 and r²SCAN", "inverted": "DD-r²SCAN and HISS"}, "the_hole's_capture_is": {"inverted": "HSE06, DD-r²SCAN, HISS and r²SCAN"}, "range_of_λ_among_the_hybrids_as_percent_of_its_mean": 11}, "atoms_in_HSE06": {"orbital_that_takes_the_carrier": "By Löwdin's projections at x = 0.5 and one k-point, which can make like atoms differ, it has 70% on Nb1 (mostly d), and 1% on the half of the atoms that is furthest from the defect.", "bonds_and_near_distances_that_change_most_Å_from_-2_to_-3": ["O3–Nb1 2.034 → 2.146", "O1–Nb1 1.954 → 2.052", "O2–Nb1 2.022 → 2.103", "Hf3–O5 2.233 → 2.167", "Hf1–O1 2.018 → 1.955", "Hf2–O3 2.073 → 2.011"], "columns": "atom | place at x = 0, in Å from the defect's middle | move to x = 1, in Å | moments at x = 0 and 1, in μB | Bader charges likewise", "nearest_atoms": ["Nb1 | -1.17 0.21 -1.08 | -0.07 -0.02 0.00 | 0.77 1.46 | 2.52 2.12", "Sn1 | 1.17 -0.21 1.08 | -0.02 0.01 -0.04 | 0.00 0.01 | 1.57 1.54", "O1 | -0.74 0.75 0.75 | 0.07 0.09 0.03 | 0.00 0.03 | -1.31 -1.34", "O2 | 0.51 -0.90 -0.96 | 0.00 -0.06 0.03 | 0.03 0.03 | -1.32 -1.34", "O3 | 0.03 1.69 -1.78 | 0.02 0.05 -0.02 | 0.03 0.05 | -1.33 -1.35", "O4 | 0.13 -1.93 1.83 | -0.02 0.02 0.02 | 0.00 0.00 | -1.35 -1.36", "O5 | -1.80 -1.28 -2.50 | -0.02 -0.06 -0.07 | 0.02 0.04 | -1.39 -1.40", "O6 | -2.26 1.22 -2.70 | -0.06 0.03 -0.03 | 0.01 0.04 | -1.39 -1.41", "O7 | -2.89 1.34 -0.11 | -0.04 0.01 0.04 | 0.02 0.03 | -1.39 -1.40", "O8 | -2.26 -1.39 0.11 | -0.02 -0.03 0.01 | 0.01 0.03 | -1.40 -1.40", "O9 | 2.13 1.40 2.71 | -0.01 0.01 0.00 | 0.00 0.00 | -1.39 -1.39", "O10 | 3.04 -1.48 -0.02 | 0.04 -0.02 -0.02 | 0.00 0.00 | -1.40 -1.40", "O11 | 2.59 1.47 -0.19 | 0.01 0.01 -0.01 | 0.00 0.00 | -1.38 -1.39", "O12 | 2.57 -1.42 2.90 | 0.01 -0.01 0.02 | 0.00 0.00 | -1.40 -1.40", "Hf1 | -1.63 2.38 1.54 | 0.01 -0.01 0.00 | 0.01 0.03 | 2.76 2.73", "Hf2 | 1.76 2.79 -1.52 | -0.02 0.00 -0.01 | 0.01 0.02 | 2.75 2.73", "Hf3 | -0.70 -2.83 -3.68 | 0.00 0.01 -0.01 | 0.00 0.01 | 2.76 2.76"]}, "curves_in_HSE06": {"columns": "x | Q in u½Å | the cell's energy in eV above its own minimum, of Nb_Hf–Sn_Hf(-2) | of Nb_Hf–Sn_Hf(-3). Brackets mark a point that the curve leaves out, as one charge's electrons are changing their state there or before it, and a dash one that wasn't obtained.", "points": ["-1.97 | -3.09 | 2.590 | –", "-1.45 | -2.28 | 1.403 | –", "-0.96 | -1.51 | 0.606 | (1.810)", "-0.47 | -0.74 | 0.145 | (1.228)", "0.00 | 0.00 | 0.000 | 0.585", "0.25 | 0.39 | 0.039 | 0.332", "0.50 | 0.79 | 0.155 | 0.148", "0.75 | 1.18 | 0.345 | 0.037", "1.00 | 1.57 | 0.607 | 0.000", "1.49 | 2.33 | (1.278) | 0.139", "2.01 | 3.16 | (2.024) | 0.596", "2.56 | 4.01 | – | 1.394", "3.14 | 4.92 | – | 2.593"]}, "host_crystal": {"primitive_cell_Å": ["5.1136 0.0000 -0.0068", "0.0000 5.1816 0.0000", "-0.8647 0.0000 5.2237"], "supercell_matrix": [[-1, 2, -1], [1, 2, 1], [2, -1, -1]], "nearest_image_Å": 12.4, "means_over_directions_in_r²SCAN": {"optical_permittivity": 4.55, "static_permittivity": 17.6, "mean_longitudinal_optical_phonon_meV": 83}, "masses_of_one_band_and_valley_in_HSE06": {"electron": {"density_of_states": 1.6, "harmonic_mean": 1.3}, "hole": {"density_of_states": 3.1, "harmonic_mean": 2.7}}}, "notes_on_the_results": {"notes_with_values_in_HSE06_unless_they_name_another_method": ["In the search for starts this pair at -3 lay above its separated parts at every Fermi level, so there it isn't bound, and would last only while they can't move."]}, "run_times": ["HSE06 relaxation and search for lower electronic states in our DFT code, 3 runs (144 atoms): 43 to 52 s each on one H100.", "HSE06 in our DFT code: both charges' relaxations, the points of both curves, and the searches for lower electronic states (144 atoms): 330 s on one H100.", "HSE06 relaxation of the perfect supercell, and band edges in the primitive cell, in our DFT code (144 atoms): 19 s on one H200.", "HSE06 electron–phonon couplings with the band edges in our DFT code (144 atoms): 226 s on one H100.", "DD-r²SCAN in our DFT code: both charges' relaxations, the points of both curves, and the searches for lower electronic states (144 atoms): 378 s on one H100.", "DD-r²SCAN relaxation of the perfect supercell, and band edges in the primitive cell, in our DFT code (144 atoms): 17 s on one H200.", "HISS in our DFT code: both charges' relaxations, the points of both curves, and the searches for lower electronic states (144 atoms): 396 s on one H100.", "HISS relaxation of the perfect supercell, and band edges in the primitive cell, in our DFT code (144 atoms): 49 s on one H200.", "r²SCAN in our DFT code: both charges' relaxations, the points of both curves, and the searches for lower electronic states (144 atoms): 1,540 s on 32 vCPUs (Intel Xeon 6975P-C).", "r²SCAN relaxation of the perfect supercell, and band edges in the primitive cell, in our DFT code (144 atoms): 20 s on 32 vCPUs (AMD EPYC)."]}